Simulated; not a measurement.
{"formula": "VW6Mo", "space_group": "Cmmm", "property": "plasma frequency and Fermi velocity", "method": {"name": "r²SCAN", "program": "The DFT code and BoltzTraP2 26.3.1", "known_error": "In our tests on 28 metals, its plasma frequencies missed the measured ones by 13% in the median and were mostly too high, most of all in the magnets Fe and FeSn, at 1.7 and 2.6 times the measured."}, "notes": ["BoltzTraP2 interpolated the bands from 738 irreducible k-points. The sums over the Fermi surface are at 300 K, without spin–orbit coupling. The plasma frequency is Drude's, unscreened. All electrons are taken to have one mean free path λ, which isn't calculated. Correlations that make electrons heavier are left out."], "structure": {"cell": {"a": 6.294, "b": 8.891, "c": 4.446}, "sites": [["V", "2a", 0, 0, 0], ["W", "4e", 0.25, 0.25, 0], ["W", "4h", 0.2476, 0, 0.5], ["W", "4j", 0, 0.2483, 0.5], ["Mo", "2b", 0.5, 0, 0]], "relaxed_in": "r²SCAN", "starting_structure": "a calculated one from the Alexandria database"}, "values": {"plasma_frequency_eV": 6.79, "rms_fermi_velocity_1e5_m_per_s": 8.47, "resistivity_times_mean_free_path_1e-16_ohm_m2": 9.61, "lowest_plasma_frequency_eV": 6.72, "highest_plasma_frequency_eV": 6.86, "resistivity_times_mean_free_path_along_best_axis_1e-16_ohm_m2": 9.38, "resistivity_times_mean_free_path_along_worst_axis_1e-16_ohm_m2": 9.99}, "ground_state": {"method": "r²SCAN", "program": "dft", "energy_above_hull_meV_per_atom": 6, "magnetic_order": "none"}, "notes_on_the_results": {"notes": ["The plasma frequency is 6.86 eV along a, 6.80 along c and 6.72 along b, with a root mean square of 6.79. On their own k-mesh, these sums have 0.38 states per eV and atom at the Fermi level.", "The resistivity times λ is 9.38 × 10⁻¹⁶ Ω m² along a, 9.47 along b and 9.99 along c, with a harmonic mean of 9.61."]}, "run_times": {"this_property": ["r²SCAN single point with band energies (8 atoms, 441 k-points, bands at 115 k-points): 15 s on 4 vCPUs (AMD EPYC).", "r²SCAN single point with band energies, 4 runs (8 atoms, 441 k-points): from 9 s (bands at 283 k-points) to 16 s (bands at 320 k-points) on 16 vCPUs (AMD EPYC), summing to 52 s.", "BoltzTraP2, band interpolation and Boltzmann transport, 3 runs (8 atoms): from 16 s (9 bands, 115 irreducible k-points) to 23 s (10 bands, 283 irreducible k-points) on 4 vCPUs (AMD EPYC), summing to 59 s.", "Together these used 19 vCPU-minutes."]}}